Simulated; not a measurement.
{"material": "amorphous Sb₂₉Ge₈Se₅₃Te₁₀", "nominal_atomic_percent": {"Ge": 8.0, "Sb": 29.0, "Se": 53.0, "Te": 10.0}, "how_its_cells_were_made": "A learned potential (a NEP) cooled 6 melts of about 100 atoms (starting temperature 1200 K) at 0.7 K/ps, under 0.3 GPa, and another, PET-MAD, annealed them. VASP, in r²SCAN+rVV10 without spin, then relaxed each glass's atoms and volume at 0 K. The melts were cooled under a load, which was chosen to bring six trial glasses near their measured densities. So fast a quench leaves more disorder than a real glass has, and the composition may really crystallise or unmix.", "cells": 6, "density": {"method": "The volume that VASP's r²SCAN+rVV10 gave after the learned potential's quench.", "known_error": "It was about 4% under the measured density in 32 chalcogenide glasses and films.", "g_per_cm3": 5.06}, "thermal_conductivity": {"method": "Calculated by the harmonic theory of Allen and Feldman, in r²SCAN+rVV10 without spin, by our plane-wave PAW DFT code. That relaxed each cell's atoms again at its volume, to 0.003 eV/Å, and found its force constants by perturbation theory, at 300 eV and Γ. They were interpolated to 4×4×4 wavevectors, with the long-ranged forces of the Born charges. Those forces are left out in cells 5 and 6, where the filled and empty levels at that k-point, which may be a defect's, lie within 0.5 eV, and the levels there are smeared by 0.05 eV. A mode's diffusivity sums its couplings to the others by the heat flux, and we gave that sum's delta function a Gaussian's standard deviation of 0.33 to 0.34 meV, which is four spacings of the lower half of the modes. The modes have Bose–Einstein statistics, and the structure is frozen at every temperature. Anharmonicity, the long free paths of sound waves, any electrons' heat and a film's interfaces are left out.", "known_error": "It usually reads low, and it failed its check on changes. For about 35 chalcogenide glasses and films at room temperature, it gave a median of about 0.75 of the measured value, and 0.6 to 1.15 for eight in ten. Most bulk selenides read about 0.7, as did Ge₂Sb₂Te₅, the best-measured film, while one laboratory's films and two Te-rich glasses mostly read high. It followed the changes among bulk Ge–Ga–Se glasses, but among like tellurides it did worse than assuming none. Other temperatures are unchecked, and many such glasses soften or crystallise below 600 K.", "numerical_tests": "In tests on about ten chalcogenide cells, another k-point moved the value at 300 K by up to 4%, and the recommended 500 eV by about 1% at most. Leaving out the Born charges' forces lowered it by 2 to 6%. VASP's force constants, with our own sum, gave 7% more in one cell. Twice the atoms moved GeSe₂'s by −1 ± 3%.", "cautions": ["Some of these results are doubtful; see the notes after them."], "at_300_k_w_per_m_k": 0.155, "its_standard_error_over_the_cells": 0.004, "by_cell_at_300_k_w_per_m_k": {"1": 0.162, "2": 0.164, "3": 0.146, "4": 0.168, "5": 0.143, "6": 0.147}, "thermal_diffusivity_at_300_k_mm2_per_s": 0.122, "by_temperature_w_per_m_k": {"100 K": 0.142, "150 K": 0.149, "200 K": 0.153, "250 K": 0.154, "300 K": 0.155, "400 K": 0.156, "500 K": 0.156, "600 K": 0.157}, "notes_on_the_results": {"cautions": ["In cells 1 and 4, some interpolated modes away from Γ are imaginary, and are left out."]}}, "minimum_thermal_conductivity": {"method": "Cahill and Pohl's formula, for comparison, with the speeds of sound from Voigt's averages of VASP's r²SCAN+rVV10 elastic constants. For those a learned potential proposed how the ions follow a strain.", "known_error": "It reads high. For about 35 chalcogenides, the value at 300 K was a median 1.3 times the measured one, and 1.1 to 2.1 for eight in ten. Such cells' Young's moduli average about 14% under the measured ones, so the speeds are probably a little low.", "longitudinal_and_transverse_speeds_km_per_s": [2.21, 1.2], "at_300_k_w_per_m_k": 0.25, "at_high_temperature_w_per_m_k": 0.26}, "thermodynamics": {"method": "Our harmonic sums over the same r²SCAN+rVV10 modes of our DFT code, at constant volume.", "known_error": "They weren't checked against measurements. They leave out anharmonicity, expansion, the glass transition and the configurational entropy.", "heat_capacity_j_per_g_k": {"100 K": 0.197, "150 K": 0.226, "200 K": 0.24, "250 K": 0.247, "300 K": 0.251, "400 K": 0.255, "500 K": 0.257, "600 K": 0.258}, "vibrational_entropy_at_300_k_j_per_k_and_mole_of_atoms": 44.6, "zero_point_energy_mev_per_atom": 22.6}, "vibrations": {"method": "Our sums over the same harmonic r²SCAN+rVV10 modes and Allen–Feldman diffusivities of our DFT code, with the cells pooled. A participation ratio is 1 where all atoms share a mode's energy equally.", "known_error": "They weren't checked against measurements. In four cells of various glasses, VASP's wavenumbers agreed within about 5 cm⁻¹ (root mean square). So small a cell describes the lowest band poorly, and overstates a localised mode's participation ratio.", "columns": ["per cent of the modes", "their mean diffusivity in mm²/s", "per cent of the conductivity at 300 K", "their mean participation ratio at Γ", "per cent of the infrared intensity at Γ, by the Born charges of cells 1, 2, 3 and 4"], "by_wavenumber_per_cm": {"0 to 20": [2.9, 0.48, 11.9, 0.41, 0.4], "20 to 40": [9.9, 0.289, 24.2, 0.48, 2.2], "40 to 60": [12.5, 0.201, 21.3, 0.49, 4.2], "60 to 80": [12.8, 0.145, 15.6, 0.44, 7.0], "80 to 100": [11.1, 0.105, 9.8, 0.4, 7.9], "100 to 120": [7.9, 0.074, 4.8, 0.3, 8.5], "120 to 140": [4.6, 0.044, 1.7, 0.17, 7.5], "140 to 160": [4.8, 0.045, 1.8, 0.13, 13.2], "160 to 180": [6.4, 0.053, 2.7, 0.18, 14.5], "180 to 200": [8.1, 0.046, 2.9, 0.2, 10.8], "200 to 220": [8.7, 0.036, 2.4, 0.18, 7.4], "220 to 240": [3.1, 0.013, 0.3, 0.08, 1.9], "240 to 260": [1.7, 0.01, 0.1, 0.05, 4.5], "260 to 280": [2.3, 0.01, 0.2, 0.05, 4.0], "280 to 300": [2.6, 0.008, 0.1, 0.04, 4.7], "300 to 320": [0.6, 0.004, 0.0, 0.04, 1.4]}}, "dielectric_response": {"method": "Perturbation theory in r²SCAN+rVV10 by our DFT code, on one shifted k-point, with the ions' part from the harmonic modes at Γ. One soft mode can dominate that part in a cell, so these are medians over cells 1, 2, 3 and 4.", "known_error": "These weren't checked against measurements, and defect levels in a quenched cell's gap can inflate them. In 99 chalcogenide cells the electronic constant was a median 6% above that of a method in VASP, and the static one 9%. In cells 1 and 2, the program warned that the k-points may be too few for this response.", "electronic_dielectric_constant": 10.4, "static_dielectric_constant": 25.3, "mean_born_charges_e": {"Ge": 2.64, "Sb": 3.17, "Se": -1.92, "Te": -1.14}}, "run_times": ["r²SCAN+rVV10 relaxation, perturbation theory with a field and Allen–Feldman sums in our DFT code, 4 runs (98 to 102 atoms): 1,143 to 3,327 s each on 16 vCPUs (AMD EPYC).", "r²SCAN+rVV10 relaxation, perturbation theory and Allen–Feldman sums in our DFT code, 2 runs (98 to 102 atoms): 894 to 2,529 s each on 16 vCPUs (AMD EPYC)."]}